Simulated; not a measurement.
{"formula": "RbTmTe4", "space_group": "P4/nbm", "property": "relaxed structure and formation energy", "method": {"name": "r²SCAN+rVV10", "program": "our DFT code"}, "notes": ["A learned potential took the relaxation's first steps, and DFT finished it. No distortion of lower symmetry was looked for, except any that an order of spins or orbitals brings, so the crystal may be unstable against one.", "The values with spin–orbit coupling rest on a further run, with no atom moved. All the others leave it out. In our tests on six compounds, our DFT code and VASP differed by 0.01 eV per atom on average in the coupling's effect on the formation energy.", "The hull is built from a list of measured and predicted phases of these elements, in the same method. Most of those were relaxed by a learned potential and then loosely by DFT, which in a few left the potential's cell as it was.", "The formation energy is relative to bcc Rb, hcp Tm (taken without spin, though weak 5d moments would lower that metal by about 25 meV per atom in r²SCAN with 4f frozen) and trigonal Te.", "Our list of phases has no other structure of this formula, so none was compared.", "Tm is calculated as trivalent, with its 4f electrons held in the core, so their moment and levels are left out. Its PAW file is pslibrary's, regenerated with an added f projector that was set by agreement with VASP.", "Holding 4f in the core leaves false steps in formation energy from one lanthanide to the next. The energy above the hull mostly cancels these steps. A frozen 4f shell overstates the lanthanides' contraction. In our r²SCAN tests against measured cells, insulators' volumes were typically 2% too large with Pr or Nd and 1 to 2% too small with Dy to Tm, against 0.5% too large with Y, La or Lu. Tm's empty 4f level may really lie below the conduction band, and narrow the gap.", "Without spin–orbit coupling, a narrow gap in r²SCAN+rVV10 of a compound of Sb, Te, Hg or Tl can be too wide as well as too narrow.", "Its values with spin–orbit coupling are our DFT code's without it, plus the changes that VASP finds in r²SCAN, since our DFT code can't add it with our PAW files that hold 4f electrons in the core."], "caution": "Some of these results are doubtful; see the notes after them.", "structure": {"origin_choice": 2, "cell": {"a": 6.792, "c": 8.938}, "sites": [["Rb", "2a", 0.25, 0.25, 0], ["Tm", "2b", 0.25, 0.25, 0.5], ["Te", "8m", 0.104, 0.896, 0.2994]], "relaxed_in": "r²SCAN+rVV10", "before_relaxation": {"source": "a calculated one from the Alexandria database", "space_group": "P4/nbm", "origin_choice": 2, "cell": {"a": 6.829, "c": 9.206}, "sites": [["Rb", "2a", 0.25, 0.25, 0], ["Tm", "2b", 0.25, 0.25, 0.5], ["Te", "8m", 0.1028, 0.8972, 0.3031]]}}, "values": {"formation_energy_eV_per_atom": -1.078, "energy_above_hull_meV_per_atom": 1, "band_gap_eV": 0.28, "gap_is_direct": false, "least_direct_gap_eV": 1.19, "density_g_per_cm3": 6.16, "volume_Å3_per_atom": 34.36, "magnetic_order_without_4f_moments": "none", "formation_energy_with_spin_orbit_eV_per_atom": -1.066, "band_gap_with_spin_orbit_eV": 0.23, "least_direct_gap_with_spin_orbit_eV": 1.12, "dimensions_of_bonding": 3, "is_polar": false, "nearest_neighbours_Å": {"Te–Te": 2.8, "Tm–Te": 3.16, "Rb–Te": 3.73}, "neighbours": {"Rb": "8 Te at 3.73 Å", "Tm": "8 Te at 3.16 Å [TmTe₈ square antiprism]", "Te": "1 Te at 2.80 Å, 2 Tm at 3.16 Å and 2 Rb at 3.73 Å"}, "lowest_mixture_of_other_formulas": [{"formula": "RbTmTe2", "space_group": "P6_3/mmc", "share_of_atoms": 0.667, "formation_energy_eV_per_atom": -1.619, "structure_is_by_analogy": true}, {"formula": "Te", "share_of_atoms": 0.333}], "energy_above_that_mixture_meV_per_atom": 1}, "notes_on_the_results": {"notes": ["With a gap as narrow as this crystal's, r²SCAN+rVV10 can put the wrong valley lowest, as it does in Ge.", "Through its 8 Te, Tm shares edges with 4 Tm. That count leaves out Rb.", "The relaxed crystal is itself among the listed phases, one built by analogy with a form of RbGdTe₄.", "No moments survive from a start with parallel spins.", "The band gap is indirect, from Γ to a point near k = (0.29, 0.29, 0). The least direct gap lies at Γ. Here k is in the reciprocal axes of the conventional cell.", "In VASP's r²SCAN, the gap with spin–orbit coupling is 0.23 eV, against 0.28 eV without it."], "on_the_method": {"known_error": "On compounds with a large volume per atom in our tests, it missed measured formation enthalpies by 0.06 eV per atom and volumes by 1.7% on average. Its competing phases and elements may have used any of our builds. Put on one zero, their energies agreed within 0.13 meV per atom in nine of ten, but about one magnetic run in fifty ended in another state."}}, "run_times": {"relaxation_and_ground_state": ["The learned potential PET-OMat, first guess at the structure, which DFT may not use (12 atoms): 9 s on 4 vCPUs (AMD EPYC).", "Our DFT code, r²SCAN+rVV10 single point, 5 runs (12 atoms): from 4 s (36 k-points, light settings) to 17 s (36 k-points, spin-polarised) on 4 vCPUs, summing to 50 s.", "Our DFT code, r²SCAN+rVV10 relaxation (12 atoms, 54 k-points, 6 steps): 11 s on 16 vCPUs (Intel Xeon).", "Our DFT code, r²SCAN+rVV10 single point with band energies (12 atoms, 64 k-points, bands at 39 k-points): 5 s on 16 vCPUs (AMD EPYC).", "Our DFT code, r²SCAN+rVV10 single point with band energies (12 atoms, 64 k-points, bands at 13 k-points): 9 s on 4 vCPUs (AMD EPYC)."]}}